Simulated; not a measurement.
{"subject": "Diffusion of As in place of Si, with one Si vacancy, along the (112)[1-10] symmetric tilt boundary of MoSi2 (C11b)", "series": ["Vacancies, alone or with a guest, diffusing along the (112)[1-10] symmetric tilt boundary of MoSi2 (C11b), in which the moving element changes", "Diffusion of As in place of Si, with one Si vacancy, along grain boundaries of MoSi2 (C11b), in which the boundary changes"], "method": "Plane-wave PAW r²SCAN, at a cutoff of 450 eV, with no spin–orbit coupling, zero-point energy, tunnelling or entropy. The periodic cell has 168 sites and one defect, 9.1 Å from its images. Its size is fixed, as are the atoms at its second boundary, 14.1 Å away. The perfect crystal's cell has 81 sites, and meshes that are about as dense. A learned potential proposed the defect's forms and the hops between them, some of several atoms at once, within about 4.5 Å of the boundary. An optimiser of ours then relaxed on r²SCAN's forces the forms that might be lowest, and the forms and saddles of the lowest routes, aiming at 0.03 eV/Å, on 5 k-points and with a Gaussian smearing of 0.25 eV. Those runs had no spin. It passed by those of the host's hops that the potential, corrected by the case's DFT results, put about 0.3 eV or more under their route's top. Hops in which atoms pass from site to site in a ring round the cell, or that take an antisite about half its width from the rest of the defect, were left out. Each relaxed hop was traced from end to end, in steps that move no atom by more than about 1 Å, so a short one may have no points but its ends and its top. No frequencies were calculated. Each energy is a single point on 24 k-points, with a search for lower electronic states, extrapolated from a smearing of 0.15 eV. There the program solves a few k-points and interpolates to the rest, and the search's trials take a coarser mesh. The other methods are such single points on r²SCAN's deciding structures, on 24 k-points, scaled to their own volume of MoSi2: PBEsol (300 eV, lengths × 0.9978) and RPBE (300 eV, lengths × 1.0101). Lengths, charges and moments are r²SCAN's. A route is a chain of hops that carries As on without end, at least partly along the named direction, and its migration barrier is its highest point over that defect's lowest form. A guest and its vacancy or extra atom travel together, within about half the cell's width, so routes on which they part are left out. Of the host's atoms only Si was sent from site to site, so forms and routes with antisites weren't sought, though any that turned up count. They could raise or lower the barrier. Each migration barrier counts from the lowest state in its own cell, so where the boundary binds the mover it can have a higher one than the crystal and still carry more.", "known_errors": "In random cases without a gap, a second search, twice as hard and on another potential, changed the easiest direction's value by 0.03 eV on average (2% of the mean value), and by over 0.1 eV in 4 of 32, and the other direction's by 0.02 eV on average (1% of the mean value), and by over 0.1 eV in 3 of 32. In tests, mostly of metals' grain boundaries, a new search in a cell of about twice the area changed the easiest direction's value by 0.15 eV on average (8% of the mean value), and by over 0.1 eV in 7 of 12, and the other direction's by 0.13 eV on average (6% of the mean value), and by over 0.1 eV in 3 of 11. One ordered boundary or interface at 0 K isn't a real one, which is more disordered and has many routes. In MoSi2 and WSi2 a defect's energy can converge slowly with the cell's size. So a weak binding's sign may differ at a lower coverage. For Si sites at this twin the two cells' errors mostly cancel, so the perfect crystal's usual cell is kept. ", "lab_check": "Too few measurements could be compared to pass or fail our migration barriers in conducting compounds. The mean error of r²SCAN was 1.56 eV for 3 loosely measured activation energies of guests in films of TiN (205% of their size, with all of ours too high). Such measurements disagree widely, and a film may have open gaps between its grains.", "clean_boundary": {"method": "r²SCAN", "crystal": "C11b", "disorientation_deg": 60.05, "energy_J_m2": 1.623, "excess_volume_A": 0.39, "work_of_separation_J_m2": 3.45, "roomiest_hole_radius_A": 2.3, "roomiest_hole_radius_in_the_bulk_A": 1.73, "repeat_in_coincidence_cells": 1, "found_by": "A search of 1,605 trials on interatomic potentials, ranked by the learned PET-MAD, varied the grains' slide, the boundary's number of atoms and its repeat, at the crystal's composition. r²SCAN relaxed the lowest candidates, and this is the lowest of those that ended soundly, or the simplest that ties with it."}, "in_the_perfect_crystal": [{"defect": "As in place of Si, with one Si vacancy", "searched": {"PET-MAD": {"starts": 42, "forms": 11, "paths": 16}, "r²SCAN": {"forms": 3, "paths": 2}}, "forms": [{"form": "A", "As": {"neighbours_A": {"Mo": [2.57, 2.57, 2.57, 2.57, 2.78], "Si": [2.75, 2.75, 2.75, 2.75, 3.22, 3.22, 3.22, 3.22]}, "next_atom_beyond_those_A": 3.96, "Voronoi_volume_A3": 15.5, "from_the_nearest_Si_site_A": 0.18, "Bader_charge_e": -0.56}, "emptiest_Si_site_before_it_was_emptied": {"neighbours_A": {"Si": [2.58, 2.63, 2.63, 2.63, 2.63, 3.2, 3.2, 3.2, 3.2], "Mo": [2.6, 2.6, 2.6, 2.6, 2.62]}, "next_atom_beyond_those_A": 4.11, "Voronoi_volume_A3": 13.4}, "nearest_atom_to_that_site_now_A": 2.4, "As_to_that_A": 2.4, "over_the_lowest_form_eV": {"r²SCAN": 0.0}}, {"form": "B", "As": {"neighbours_A": {"Mo": [2.54, 2.61, 2.64, 2.64, 2.76], "Si": [2.63, 2.63, 2.69, 2.78, 3.04, 3.04, 3.32, 3.32]}, "next_atom_beyond_those_A": 4.07, "Voronoi_volume_A3": 15.3, "from_the_nearest_Si_site_A": 0.17, "Bader_charge_e": -0.5}, "emptiest_Si_site_before_it_was_emptied": {"neighbours_A": {"Si": [2.58, 2.63, 2.63, 2.63, 2.63, 3.2, 3.2, 3.2, 3.2], "Mo": [2.6, 2.6, 2.6, 2.6, 2.62]}, "next_atom_beyond_those_A": 4.11, "Voronoi_volume_A3": 13.4}, "nearest_atom_to_that_site_now_A": 2.45, "As_to_that_A": 2.46, "over_the_lowest_form_eV": {"r²SCAN": 0.18}}, {"form": "C", "As": {"neighbours_A": {"Mo": [2.58, 2.58, 2.63, 2.63, 2.64], "Si": [2.63, 2.64, 2.64, 2.71, 2.71, 3.21, 3.21, 3.33]}, "next_atom_beyond_those_A": 3.99, "Voronoi_volume_A3": 14.0, "from_the_nearest_Si_site_A": 0.06, "Bader_charge_e": -0.58}, "emptiest_Si_site_before_it_was_emptied": {"neighbours_A": {"Si": [2.58, 2.63, 2.63, 2.63, 2.63, 3.2, 3.2, 3.2, 3.2], "Mo": [2.6, 2.6, 2.6, 2.6, 2.62]}, "next_atom_beyond_those_A": 4.11, "Voronoi_volume_A3": 13.4}, "nearest_atom_to_that_site_now_A": 2.46, "As_to_that_A": 3.14, "over_the_lowest_form_eV": {"r²SCAN": 0.35}}], "main_hops": [{"hop": 1, "between_forms": ["B", "B"], "atoms_that_move_A": [["As", 2.3]], "As_at_the_top": {"neighbours_A": {"Mo": [2.4, 2.4], "Si": [2.45, 2.46]}, "next_atom_beyond_those_A": 2.91, "Voronoi_volume_A3": 16.9, "Bader_charge_e": -0.49}, "top_over_its_two_ends_eV": {"r²SCAN": [0.63, 0.63]}, "top_over_the_lowest_form_eV": {"r²SCAN": 0.81}}, {"hop": 2, "between_forms": ["B", "C"], "atoms_that_move_A": [["Si", 2.43]], "Si_at_the_top": {"neighbours_A": {"Mo": [2.37, 2.4], "Si": [2.38, 2.4]}, "next_atom_beyond_those_A": 2.85, "Voronoi_volume_A3": 16.5, "Bader_charge_e": 0.03}, "top_over_its_two_ends_eV": {"r²SCAN": [0.73, 0.56]}, "top_over_the_lowest_form_eV": {"r²SCAN": 0.91}}], "lowest_route_in_any_direction": {"hops_in_a_repeat": 10, "repeat_A": 4.53, "highest_hop": 2, "migration_barrier_eV": {"r²SCAN": 0.91, "PBEsol": 0.91, "RPBE": 0.83}}}], "at_the_boundary": [{"defect": "As in place of Si, with one Si vacancy", "searched": {"PET-MAD": {"starts": 96, "forms": 109, "paths": 447}, "r²SCAN": {"forms": 26, "paths": 14, "further_tops_looked_at": 27}}, "forms": [{"form": "A", "As": {"height_A": 0.0, "neighbours_A": {"Mo": [2.68, 2.68, 3.0, 3.0, 3.23, 3.24], "Si": [2.85, 2.85, 2.85, 2.85]}, "next_atom_beyond_those_A": 3.39, "Voronoi_volume_A3": 19.1, "from_the_nearest_Si_site_A": 1.14, "Bader_charge_e": -0.52}, "emptiest_Si_site_before_it_was_emptied": {"height_A": 1.13, "neighbours_A": {"Si": [2.26, 2.43, 2.61, 2.61, 2.98, 2.98], "Mo": [2.44, 2.56, 2.73, 2.73]}, "next_atom_beyond_those_A": 3.59, "Voronoi_volume_A3": 13.9}, "nearest_atom_to_that_site_now_A": 1.14, "As_to_that_A": 1.14, "over_the_lowest_form_eV": {"r²SCAN": 0.0}}, {"form": "B", "As": {"height_A": 0.44, "neighbours_A": {"Mo": [2.61, 2.61, 2.71, 2.9], "Si": [2.79, 2.79, 2.97, 3.14, 3.14]}, "next_atom_beyond_those_A": 3.35, "Voronoi_volume_A3": 18.8, "from_the_nearest_Si_site_A": 0.7, "Bader_charge_e": -0.52}, "emptiest_Si_site_before_it_was_emptied": {"height_A": 1.13, "neighbours_A": {"Si": [2.26, 2.43, 2.61, 2.61, 2.98, 2.98], "Mo": [2.44, 2.56, 2.73, 2.73]}, "next_atom_beyond_those_A": 3.59, "Voronoi_volume_A3": 13.9}, "nearest_atom_to_that_site_now_A": 1.57, "As_to_that_A": 1.57, "over_the_lowest_form_eV": {"r²SCAN": 0.07}}, {"form": "C", "As": {"height_A": 1.31, "neighbours_A": {"Mo": [2.6, 2.62, 2.66, 2.75, 2.77], "Si": [2.7, 2.7, 2.71, 2.76]}, "next_atom_beyond_those_A": 3.19, "Voronoi_volume_A3": 16.0, "from_the_nearest_Si_site_A": 0.13, "Bader_charge_e": -0.58}, "emptiest_Si_site_before_it_was_emptied": {"height_A": 1.13, "neighbours_A": {"Si": [2.26, 2.43, 2.61, 2.61, 2.98, 2.98], "Mo": [2.44, 2.56, 2.73, 2.73]}, "next_atom_beyond_those_A": 3.59, "Voronoi_volume_A3": 13.9}, "nearest_atom_to_that_site_now_A": 1.75, "As_to_that_A": 2.48, "over_the_lowest_form_eV": {"r²SCAN": 0.44}}, {"form": "D", "As": {"height_A": 1.3, "neighbours_A": {"Mo": [2.59, 2.61, 2.64, 2.69, 2.76], "Si": [2.68, 2.71, 2.71, 2.75, 2.8]}, "next_atom_beyond_those_A": 3.28, "Voronoi_volume_A3": 15.1, "from_the_nearest_Si_site_A": 0.07, "Bader_charge_e": -0.57}, "emptiest_Si_site_before_it_was_emptied": {"height_A": 1.13, "neighbours_A": {"Si": [2.26, 2.43, 2.61, 2.61, 2.98, 2.98], "Mo": [2.44, 2.56, 2.73, 2.73]}, "next_atom_beyond_those_A": 3.59, "Voronoi_volume_A3": 13.9}, "nearest_atom_to_that_site_now_A": 1.55, "As_to_that_A": 3.52, "over_the_lowest_form_eV": {"r²SCAN": 0.67}}, {"form": "E", "As": {"height_A": 0.0, "neighbours_A": {"Si": [2.49, 2.75, 2.75, 2.75, 2.76], "Mo": [2.64, 2.64, 2.91, 2.91]}, "next_atom_beyond_those_A": 3.38, "Voronoi_volume_A3": 17.0, "from_the_nearest_Si_site_A": 1.31, "Bader_charge_e": -0.42}, "emptiest_Si_site_before_it_was_emptied": {"height_A": 1.13, "neighbours_A": {"Si": [2.26, 2.43, 2.61, 2.61, 2.98, 2.98], "Mo": [2.44, 2.56, 2.73, 2.73]}, "next_atom_beyond_those_A": 3.59, "Voronoi_volume_A3": 13.9}, "nearest_atom_to_that_site_now_A": 1.31, "As_to_that_A": 1.31, "host_atoms_well_off_their_sites": 2, "over_the_lowest_form_eV": {"r²SCAN": 0.72}}, {"form": "F", "As": {"height_A": 1.31, "neighbours_A": {"Mo": [2.62, 2.64, 2.7, 2.74, 2.76], "Si": [2.66, 2.69, 2.74, 3.19, 3.2, 3.22, 3.32, 3.41]}, "next_atom_beyond_those_A": 4.0, "Voronoi_volume_A3": 16.5, "from_the_nearest_Si_site_A": 0.14, "Bader_charge_e": -0.54}, "emptiest_Si_site_before_it_was_emptied": {"height_A": 1.13, "neighbours_A": {"Si": [2.26, 2.43, 2.61, 2.61, 2.98, 2.98], "Mo": [2.44, 2.56, 2.73, 2.73]}, "next_atom_beyond_those_A": 3.59, "Voronoi_volume_A3": 13.9}, "nearest_atom_to_that_site_now_A": 1.83, "As_to_that_A": 2.48, "host_atoms_well_off_their_sites": 2, "over_the_lowest_form_eV": {"r²SCAN": 0.76}}, {"form": "G", "As": {"height_A": 1.04, "neighbours_A": {"Si": [2.25, 2.52, 2.7, 2.7, 3.04, 3.04], "Mo": [2.46, 2.59, 2.71, 2.71]}, "next_atom_beyond_those_A": 3.54, "Voronoi_volume_A3": 14.5, "from_the_nearest_Si_site_A": 0.1, "Bader_charge_e": -0.87}, "emptiest_Si_site_before_it_was_emptied": {"height_A": 1.13, "neighbours_A": {"Si": [2.26, 2.43, 2.61, 2.61, 2.98, 2.98], "Mo": [2.44, 2.56, 2.73, 2.73]}, "next_atom_beyond_those_A": 3.59, "Voronoi_volume_A3": 13.9}, "nearest_atom_to_that_site_now_A": 1.7, "As_to_that_A": 5.05, "over_the_lowest_form_eV": {"r²SCAN": 0.85}}, {"form": "H", "As": {"height_A": 1.11, "neighbours_A": {"Si": [2.31, 2.47, 2.82, 2.87], "Mo": [2.51, 2.55, 2.58, 2.79]}, "next_atom_beyond_those_A": 3.17, "Voronoi_volume_A3": 16.3, "from_the_nearest_Si_site_A": 0.22, "Bader_charge_e": -0.78}, "emptiest_Si_site_before_it_was_emptied": {"height_A": 1.34, "neighbours_A": {"Si": [2.59, 2.61, 2.61, 2.69, 2.73], "Mo": [2.59, 2.64, 2.64, 2.66, 2.75]}, "next_atom_beyond_those_A": 3.39, "Voronoi_volume_A3": 14.5}, "nearest_atom_to_that_site_now_A": 1.91, "As_to_that_A": 2.4, "host_atoms_well_off_their_sites": 2, "over_the_lowest_form_eV": {"r²SCAN": 1.37}}], "main_hops": [{"hop": 1, "between_forms": ["H", "F"], "atoms_that_move_A": [["As", 2.27], ["Si", 1.35]], "As_at_the_top": {"height_A": 1.32, "neighbours_A": {"Si": [2.43, 2.49, 2.54], "Mo": [2.45, 2.46, 2.69]}, "next_atom_beyond_those_A": 3.22, "Voronoi_volume_A3": 16.7, "Bader_charge_e": -0.65}, "top_over_its_two_ends_eV": {"r²SCAN": [0.14, 0.75]}, "top_over_the_lowest_form_eV": {"r²SCAN": 1.51}}, {"hop": 2, "between_forms": ["B", "one that isn't listed"], "atoms_that_move_A": [["Si", 2.57], ["Si", 2.55], ["Si", 1.67]], "Si_at_the_top": {"height_A": 1.42, "neighbours_A": {"Si": [2.36, 2.48, 2.51], "Mo": [2.41, 2.51, 2.74], "As": [2.48]}, "next_atom_beyond_those_A": 3.08, "Voronoi_volume_A3": 15.0, "Bader_charge_e": -0.08}, "top_over_the_lowest_form_eV": {"r²SCAN": 1.57}}, {"hop": 3, "between_forms": ["D", "C"], "atoms_that_move_A": [["Si", 2.54], ["Si", 2.52], ["Si", 1.74]], "Si_at_the_top": {"height_A": 1.38, "neighbours_A": {"Si": [2.38, 2.49, 2.49, 2.69], "Mo": [2.42, 2.47, 2.77]}, "next_atom_beyond_those_A": 3.11, "Voronoi_volume_A3": 15.4, "Bader_charge_e": -0.17}, "top_over_its_two_ends_eV": {"r²SCAN": [0.96, 1.19]}, "top_over_the_lowest_form_eV": {"r²SCAN": 1.62}}, {"hop": 4, "between_forms": ["E", "G"], "atoms_that_move_A": [["Si", 2.2], ["As", 1.25]], "As_at_the_top": {"height_A": 0.39, "neighbours_A": {"Si": [2.23, 2.35, 2.62], "Mo": [2.42, 2.62, 2.85]}, "next_atom_beyond_those_A": 3.01, "Voronoi_volume_A3": 15.7, "Bader_charge_e": -0.88}, "top_over_its_two_ends_eV": {"r²SCAN": [1.99, 1.86]}, "top_over_the_lowest_form_eV": {"r²SCAN": 2.71}}], "lowest_route_along_[1-10]": {"hops_in_a_repeat": 10, "repeat_A": {"[1-10]": 4.53, "[11-1]": 0.0}, "highest_hop": 3, "migration_barrier_eV": {"r²SCAN": 1.62, "PBEsol": 1.6, "RPBE": 1.5}}, "lowest_route_along_[11-1]": {"hops_in_a_repeat": 12, "repeat_A": {"[1-10]": 0.0, "[11-1]": 4.52}, "highest_hop": 4, "migration_barrier_eV": {"r²SCAN": 2.71, "PBEsol": 2.65, "RPBE": 2.55}}}], "result": {"in the perfect crystal": {"migration_barrier_eV": {"r²SCAN": 0.91, "PBEsol": 0.91, "RPBE": 0.83}}, "along [1-10]": {"migration_barrier_eV": {"r²SCAN": 1.62, "PBEsol": 1.6, "RPBE": 1.5}}, "along [11-1]": {"migration_barrier_eV": {"r²SCAN": 2.71, "PBEsol": 2.65, "RPBE": 2.55}}, "segregation_energy_eV_negative_if_bound": {"r²SCAN": -1.89, "PBEsol": -1.95, "RPBE": -1.77}, "easiest_top_over_the_lowest_state_in_the_perfect_crystal_eV": {"r²SCAN": -0.26, "PBEsol": -0.35, "RPBE": -0.27}, "easiest_direction_less_the_perfect_crystal_eV": {"r²SCAN": 0.72, "PBEsol": 0.69, "RPBE": 0.67}, "agreement": "The methods agree on the sign. In r²SCAN, PBEsol and RPBE the migration barrier is higher along the boundary. They span 0.05 eV, or 7% of the largest.", "with_the_segregation_energy_counted": {"about": "That difference plus the segregation energy is the change in the activation energy of the flux that this defect carries, while it's dilute and in equilibrium with the perfect crystal. A strongly bound one soon fills its sites, and then gains less. Another defect may carry more.", "easiest_direction_less_the_perfect_crystal_eV": {"r²SCAN": -1.17, "PBEsol": -1.26, "RPBE": -1.1}, "agreement": "The methods agree on the sign. In r²SCAN, PBEsol and RPBE that flux has a lower activation energy along the boundary. They span 0.16 eV, or 13% of the largest."}, "log10_rates": {"about": "The common logarithm of (kT/h) exp(−E/kT), per second, with that migration barrier as E. The prefactor is assumed, and entropies and correlation are left out, so it may be off by a few powers of ten. It's for a defect that is already there.", "at_100_C": {"easiest direction": {"r²SCAN": -9.0, "PBEsol": -8.7, "RPBE": -7.4, "spread": 1.6}, "perfect crystal": {"r²SCAN": 0.6, "PBEsol": 0.6, "RPBE": 1.7, "spread": 1.1}}, "at_400_C": {"easiest direction": {"r²SCAN": 1.0, "PBEsol": 1.2, "RPBE": 1.9, "spread": 0.9}, "perfect crystal": {"r²SCAN": 6.3, "PBEsol": 6.3, "RPBE": 6.9, "spread": 0.6}}}}, "structures": {"of": "As in place of Si, with one Si vacancy, at the boundary, relaxed in r²SCAN", "cell_A": [[9.056, 0.0, 0.0], [4.528, 9.0347, 0.0], [0.0, 0.0, 28.2001]], "boundary_at_z_A": 14.1, "symbols": "Mo Mo Mo Mo Si Si Si Si Si Si Si Si Si Si Si Si Si Si Si Si Mo Mo Mo Mo Mo Mo Mo Mo Mo Mo Mo Mo Mo Mo Mo Mo Mo Mo Mo Mo Mo Mo Mo Mo Mo Mo Mo Mo Mo Mo Mo Mo Mo Mo Mo Mo Mo Mo Mo Mo Mo Mo Mo Mo Mo Mo Mo Mo Mo Mo Mo Mo Si Si Si Si Si Si Si Si Si Si Si Si Si Si Si Si Si Si Si Si Si Si Si Si Si Si Si Si Si Si Si Si Si Si Si Si Si Si Si Si Si Si Si Si Si Si Si Si Si Si Si Si Si Si Si Si Si Si Si Si Si Si Si Si Si Si Si Si Si Si Si Si Si Si Si Si Si Si Si Si Si Si Si Si Si Si Si Si Si Si Si Si Si Si As", "lowest_form_A": [[1.13, 0.52, 0.0], [5.66, 0.52, 0.0], [5.66, 5.03, 0.0], [10.19, 5.03, 0.0], [3.4, 4.01, 1.13], [1.13, 2.73, 1.34], [1.13, 2.73, 26.86], [3.4, 4.01, 27.07], [7.92, 4.01, 1.13], [5.66, 2.73, 1.34], [5.66, 2.73, 26.86], [7.92, 4.01, 27.07], [7.92, 8.53, 1.13], [5.66, 7.25, 1.34], [5.66, 7.25, 26.86], [7.92, 8.53, 27.07], [12.45, 8.53, 1.13], [10.19, 7.25, 1.34], [10.19, 7.25, 26.86], [12.45, 8.53, 27.07], [3.4, 1.69, 2.21], [1.13, 2.82, 4.11], [3.4, 3.95, 6.11], [1.13, 0.56, 8.06], [3.39, 1.69, 10.04], [1.13, 2.81, 11.99], [3.39, 3.98, 14.1], [1.13, 2.8, 16.21], [3.39, 1.69, 18.16], [1.13, 0.56, 20.14], [3.4, 3.95, 22.09], [1.13, 2.82, 24.09], [3.4, 1.69, 25.99], [7.92, 1.69, 2.21], [5.66, 2.82, 4.1], [7.92, 3.95, 6.11], [5.66, 0.56, 8.03], [7.92, 1.69, 10.04], [5.66, 2.81, 11.91], [7.92, 3.98, 14.1], [5.66, 2.81, 16.3], [7.92, 1.69, 18.16], [5.66, 0.56, 20.17], [7.92, 3.95, 22.09], [5.66, 2.82, 24.1], [7.92, 1.69, 25.99], [7.92, 6.21, 2.21], [5.66, 7.34, 4.11], [7.92, 8.47, 6.11], [5.66, 5.08, 8.04], [7.93, 6.2, 10.02], [5.66, 7.3, 11.94], [8.04, 8.49, 14.1], [5.66, 7.3, 16.26], [7.93, 6.2, 18.18], [5.66, 5.08, 20.16], [7.92, 8.47, 22.09], [5.66, 7.34, 24.09], [7.92, 6.21, 25.99], [12.45, 6.21, 2.21], [10.19, 7.34, 4.1], [12.45, 8.47, 6.11], [10.19, 5.08, 8.04], [12.44, 6.2, 10.02], [10.19, 7.32, 11.9], [12.33, 8.49, 14.1], [10.19, 7.32, 16.3], [12.44, 6.2, 18.18], [10.19, 5.08, 20.16], [12.45, 8.47, 22.09], [10.19, 7.34, 24.1], [12.45, 6.21, 25.99], [1.13, 0.56, 2.76], [3.4, 3.96, 3.57], [3.4, 1.7, 4.76], [1.13, 0.55, 5.45], [1.13, 2.82, 6.74], [3.39, 1.68, 7.43], [3.39, 3.96, 8.72], [1.13, 2.79, 9.43], [1.13, 0.55, 10.71], [3.39, 3.95, 11.38], [3.41, 1.75, 12.77], [3.41, 1.75, 15.43], [3.39, 3.95, 16.82], [1.13, 0.55, 17.49], [1.13, 2.79, 18.77], [3.39, 3.96, 19.48], [3.39, 1.68, 20.77], [1.13, 2.82, 21.46], [1.13, 0.55, 22.75], [3.4, 1.7, 23.44], [3.4, 3.96, 24.63], [1.13, 0.56, 25.44], [5.66, 0.56, 2.76], [7.92, 3.96, 3.57], [7.92, 1.7, 4.76], [5.66, 0.55, 5.43], [5.66, 2.83, 6.73], [7.93, 1.68, 7.43], [7.93, 3.96, 8.72], [5.66, 2.82, 9.38], [5.66, 0.54, 10.56], [7.92, 3.95, 11.38], [7.91, 1.75, 12.77], [5.66, 0.48, 12.97], [5.66, 0.48, 15.24], [7.91, 1.75, 15.43], [7.92, 3.95, 16.82], [5.66, 0.54, 17.64], [5.66, 2.82, 18.82], [7.93, 3.96, 19.48], [7.93, 1.68, 20.77], [5.66, 2.83, 21.47], [5.66, 0.55, 22.77], [7.92, 1.7, 23.44], [7.92, 3.96, 24.63], [5.66, 0.56, 25.44], [5.66, 5.08, 2.76], [7.92, 8.47, 3.57], [7.92, 6.22, 4.76], [5.66, 5.07, 5.44], [5.66, 7.35, 6.74], [7.92, 6.2, 7.42], [7.92, 8.48, 8.74], [5.66, 7.34, 9.41], [5.66, 5.1, 10.59], [7.89, 8.48, 11.44], [7.92, 6.29, 12.78], [5.66, 5.0, 12.98], [5.66, 5.0, 15.22], [7.92, 6.29, 15.42], [7.89, 8.48, 16.77], [5.66, 5.1, 17.61], [5.66, 7.34, 18.79], [7.92, 8.48, 19.46], [7.92, 6.2, 20.78], [5.66, 7.35, 21.46], [5.66, 5.07, 22.76], [7.92, 6.22, 23.44], [7.92, 8.47, 24.63], [5.66, 5.08, 25.44], [10.19, 5.08, 2.76], [12.45, 8.47, 3.57], [12.45, 6.22, 4.76], [10.19, 5.07, 5.44], [10.19, 7.35, 6.73], [12.45, 6.2, 7.42], [12.46, 8.48, 8.74], [10.19, 7.32, 9.38], [10.19, 5.05, 10.58], [12.48, 8.48, 11.44], [12.45, 6.29, 12.78], [10.19, 5.01, 12.98], [10.19, 5.01, 15.22], [12.45, 6.29, 15.42], [12.48, 8.48, 16.77], [10.19, 5.05, 17.62], [10.19, 7.32, 18.82], [12.46, 8.48, 19.46], [12.45, 6.2, 20.78], [10.19, 7.35, 21.47], [10.19, 5.07, 22.76], [12.45, 6.22, 23.44], [12.45, 8.47, 24.63], [10.19, 5.08, 25.44], [1.13, 0.67, 14.1]], "top_of_the_easiest_route_A": [[1.13, 0.52, 0.0], [5.66, 0.52, 0.0], [5.66, 5.03, 0.0], [10.19, 5.03, 0.0], [3.4, 4.01, 1.13], [1.13, 2.73, 1.34], [1.13, 2.73, 26.86], [3.4, 4.01, 27.07], [7.92, 4.01, 1.13], [5.66, 2.73, 1.34], [5.66, 2.73, 26.86], [7.92, 4.01, 27.07], [7.92, 8.53, 1.13], [5.66, 7.25, 1.34], [5.66, 7.25, 26.86], [7.92, 8.53, 27.07], [12.45, 8.53, 1.13], [10.19, 7.25, 1.34], [10.19, 7.25, 26.86], [12.45, 8.53, 27.07], [3.4, 1.69, 2.2], [1.13, 2.81, 4.1], [3.4, 3.94, 6.1], [1.13, 0.54, 8.04], [3.4, 1.67, 10.02], [1.13, 2.78, 11.92], [3.4, 4.02, 14.05], [1.08, 2.88, 16.32], [3.4, 1.69, 18.17], [1.13, 0.57, 20.17], [3.4, 3.96, 22.1], [1.13, 2.83, 24.1], [3.4, 1.7, 26.0], [7.92, 1.69, 2.2], [5.66, 2.81, 4.1], [7.92, 3.94, 6.1], [5.66, 0.54, 8.04], [7.92, 1.67, 10.02], [5.66, 2.78, 11.92], [7.92, 3.97, 14.09], [5.71, 2.88, 16.32], [7.92, 1.71, 18.2], [5.66, 0.57, 20.17], [7.92, 3.96, 22.11], [5.66, 2.83, 24.1], [7.92, 1.7, 26.0], [7.92, 6.21, 2.2], [5.66, 7.33, 4.1], [7.92, 8.46, 6.1], [5.66, 5.06, 8.02], [7.92, 6.18, 10.0], [5.67, 7.3, 11.91], [7.92, 8.4, 13.99], [5.68, 7.37, 16.26], [7.92, 6.22, 18.2], [5.66, 5.1, 20.18], [7.92, 8.48, 22.11], [5.66, 7.34, 24.1], [7.92, 6.21, 26.0], [12.45, 6.21, 2.2], [10.19, 7.33, 4.1], [12.45, 8.46, 6.1], [10.19, 5.06, 8.02], [12.45, 6.19, 10.0], [10.18, 7.3, 11.91], [12.45, 8.44, 14.04], [10.16, 7.37, 16.27], [12.45, 6.23, 18.16], [10.19, 5.1, 20.18], [12.45, 8.48, 22.1], [10.19, 7.34, 24.1], [12.45, 6.21, 26.0], [1.13, 0.55, 2.76], [3.4, 3.95, 3.56], [3.4, 1.69, 4.75], [1.13, 0.54, 5.43], [1.13, 2.81, 6.72], [3.4, 1.67, 7.42], [3.4, 3.94, 8.7], [1.13, 2.78, 9.39], [1.13, 0.53, 10.66], [3.4, 3.96, 11.34], [1.03, 0.37, 13.26], [2.07, 0.83, 15.48], [3.4, 3.9, 16.75], [1.02, 0.57, 17.6], [1.15, 2.83, 18.83], [3.4, 3.98, 19.46], [3.4, 1.7, 20.76], [1.13, 2.84, 21.48], [1.13, 0.56, 22.77], [3.4, 1.71, 23.44], [3.4, 3.96, 24.64], [1.13, 0.56, 25.44], [5.66, 0.55, 2.76], [7.92, 3.95, 3.56], [7.92, 1.69, 4.76], [5.66, 0.54, 5.43], [5.66, 2.81, 6.72], [7.92, 1.66, 7.42], [7.92, 3.93, 8.7], [5.66, 2.78, 9.39], [5.66, 0.53, 10.65], [7.92, 3.91, 11.37], [7.92, 1.72, 12.82], [5.76, 0.38, 13.24], [4.76, 0.82, 15.46], [7.92, 1.74, 15.43], [7.92, 3.97, 16.84], [5.76, 0.57, 17.6], [5.64, 2.83, 18.83], [7.92, 3.97, 19.5], [7.92, 1.69, 20.79], [5.66, 2.84, 21.48], [5.66, 0.56, 22.77], [7.92, 1.71, 23.45], [7.92, 3.96, 24.64], [5.66, 0.56, 25.44], [5.66, 5.07, 2.75], [7.92, 8.47, 3.56], [7.92, 6.21, 4.75], [5.66, 5.06, 5.42], [5.66, 7.33, 6.72], [7.92, 6.18, 7.41], [7.92, 8.46, 8.71], [5.66, 7.32, 9.38], [5.66, 5.05, 10.56], [7.92, 8.41, 11.32], [7.92, 6.22, 12.73], [5.65, 4.98, 12.97], [5.64, 5.03, 15.22], [7.92, 6.28, 15.41], [7.93, 8.38, 16.96], [5.65, 5.11, 17.62], [5.65, 7.35, 18.81], [7.92, 8.49, 19.51], [7.92, 6.21, 20.8], [5.66, 7.36, 21.48], [5.66, 5.08, 22.77], [7.92, 6.23, 23.45], [7.92, 8.48, 24.64], [5.66, 5.08, 25.44], [10.19, 5.07, 2.75], [12.45, 8.47, 3.56], [12.45, 6.21, 4.75], [10.19, 5.06, 5.42], [10.19, 7.33, 6.72], [12.45, 6.19, 7.41], [12.45, 8.46, 8.72], [10.19, 7.32, 9.38], [10.18, 5.05, 10.56], [12.45, 8.45, 11.39], [12.45, 6.25, 12.78], [10.19, 4.98, 12.97], [10.21, 5.04, 15.22], [12.45, 6.31, 15.43], [12.45, 8.52, 16.67], [10.2, 5.11, 17.62], [10.2, 7.35, 18.81], [12.45, 8.49, 19.46], [12.45, 6.22, 20.78], [10.19, 7.36, 21.48], [10.19, 5.08, 22.77], [12.45, 6.22, 23.44], [12.45, 8.48, 24.64], [10.19, 5.08, 25.44], [3.4, 1.74, 12.81]]}, "run_times": ["search for forms and paths on the learned potential PET-MAD, 3 runs (167 atoms): 93 to 4,266 s each on 16 vCPUs (AMD EPYC).", "r²SCAN relaxations of forms, paths and saddles in the DFT code, 21 runs (167 atoms): 13 to 168 s each on one H100.", "force constants on the learned potential PET-MAD, from which DFT's optimiser starts, 16 runs (167 atoms): 40 to 211 s each on 8 vCPUs (AMD EPYC, Intel Xeon).", "search for forms and paths on the learned potential PET-MAD, 23 runs (80 to 167 atoms): 2 to 1,673 s each on 8 vCPUs (AMD EPYC, Intel Xeon).", "r²SCAN single point, with a search for lower electronic states, in the DFT code, 12 runs (167 atoms): 40 to 60 s each on one H100.", "PBEsol stresses of the perfect crystal, for its lattice, in the DFT code (3 atoms): 20 s on 16 vCPUs (AMD EPYC).", "PBEsol single point, with a search for lower electronic states, in the DFT code, 4 runs (167 atoms): 20 to 26 s each on one H100.", "RPBE stresses of the perfect crystal, for its lattice, in the DFT code (3 atoms): 19 s on 16 vCPUs (AMD EPYC).", "RPBE single point, with a search for lower electronic states, in the DFT code, 4 runs (167 atoms): 20 to 24 s each on one H100.", "r²SCAN single point, with a search for lower electronic states, in the DFT code (168 atoms): 41 s on one H200.", "PBEsol single point, with a search for lower electronic states, in the DFT code (168 atoms): 19 s on one H200.", "RPBE single point, with a search for lower electronic states, in the DFT code (168 atoms): 21 s on one H200.", "r²SCAN relaxations of forms, paths and saddles in the DFT code, 3 runs (80 atoms): 253 to 611 s each on 8 vCPUs (AMD EPYC 9755).", "r²SCAN single point, with a search for lower electronic states, in the DFT code, 6 runs (80 to 81 atoms): 231 to 404 s each on 8 vCPUs (AMD EPYC, AMD EPYC 9755, Intel Xeon 6975P-C).", "PBEsol single point, with a search for lower electronic states, in the DFT code, 3 runs (80 to 81 atoms): 78 to 127 s each on 8 vCPUs (AMD EPYC, Intel Xeon).", "RPBE single point, with a search for lower electronic states, in the DFT code, 3 runs (80 to 81 atoms): 91 to 116 s each on 8 vCPUs (AMD EPYC, AMD EPYC 9755)."]}